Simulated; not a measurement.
{"formula": "IrPtBi4", "space_group": "P2/m", "property": "plasma frequency and Fermi velocity", "method": {"name": "r²SCAN+rVV10", "program": "The DFT code and BoltzTraP2 26.3.1", "known_error": "In our tests on 28 metals, its plasma frequencies missed the measured ones by 13% in the median and were mostly too high, most of all in the magnets Fe and FeSn, at 1.7 and 2.6 times the measured."}, "notes": ["BoltzTraP2 interpolated the bands from 2638 irreducible k-points. The sums over the Fermi surface are at 300 K, without spin–orbit coupling. The plasma frequency is Drude's, unscreened. All electrons are taken to have one mean free path λ, which isn't calculated. Correlations that make electrons heavier are left out."], "values": {"plasma_frequency_eV": 6.61, "rms_fermi_velocity_1e5_m_per_s": 8.71, "resistivity_times_mean_free_path_1e-16_ohm_m2": 10.4, "lowest_plasma_frequency_eV": 5.9, "highest_plasma_frequency_eV": 7.17, "resistivity_times_mean_free_path_along_best_axis_1e-16_ohm_m2": 9.02, "resistivity_times_mean_free_path_along_worst_axis_1e-16_ohm_m2": 12.6}, "structure": {"cell": {"a": 5.779, "b": 3.953, "c": 6.794, "beta": 90.29}, "sites": [["Ir", "1a", 0, 0, 0], ["Pt", "1f", 0, 0.5, 0.5], ["Bi", "2m", 0.2699, 0, 0.6716], ["Bi", "2n", 0.2669, 0.5, 0.1615]], "relaxed_in": "r²SCAN+rVV10", "starting_structure": "a calculated one from the Alexandria database"}, "ground_state": {"method": "r²SCAN+rVV10", "program": "dft", "energy_above_hull_meV_per_atom": 110, "magnetic_order": "none"}, "notes_on_the_results": {"notes": ["The plasma frequency is 7.17 eV along b, 6.70 along c and 5.90 along a, with a root mean square of 6.61. On their own k-mesh, these sums have 0.57 states per eV and atom at the Fermi level.", "The resistivity times λ is 9.02 × 10⁻¹⁶ Ω m² along b, 10.2 at 9° from c and 12.6 at 9° from the normal to the bc plane, with a harmonic mean of 10.4."]}, "run_times": {"this_property": ["r²SCAN+rVV10 single point with band energies, 8 runs (6 atoms, 280 k-points): from 7 s (bands at 136 k-points) to 20 s (bands at 1,319 k-points) on 16 vCPUs (AMD EPYC), summing to 1.8 min.", "BoltzTraP2, band interpolation and Boltzmann transport, 4 runs (6 atoms, 6 bands): from 7 s (136 irreducible k-points) to 43 s (2,638 irreducible k-points) on 4 vCPUs (AMD EPYC), summing to 72 s.", "Together these used 34 vCPU-minutes."]}}